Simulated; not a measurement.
{"formula": "ZrPd8Bi2", "space_group": "P-1", "property": "electric field gradients and quadrupole couplings", "method": {"name": "r²SCAN", "program": "our DFT code", "known_error": "In our tests on 74 crystals, 83 quadrupole couplings of various elements lay typically 10% from the measured ones, and within 25% four times in five, though small ones can be far off."}, "notes": ["The gradients are for atoms at rest. Vzz is the tensor's principal value of largest size. A coupling is the size of eQVzz/h, for the isotope's tabulated quadrupole moment Q (Stone, IAEA, INDC(NDS)-0833, 2021, and for Bi arXiv:2503.19488). A site's number counts its element's sites in the structure's order. The gradients are calculated with harder PAW data than usual, which can change the gradients at elements other than Bi by about a tenth.", "Spin–orbit coupling is left out, which can move the gradients at and beside Bi. In our tests it moved some heavy elements' by next to nothing, and Bi's in Bi₂Se₃ by over half."], "caution": "Some of these results are doubtful; see the notes after them.", "values": {"sites": {"Zr": {"Vzz_1e21_V_per_m2": 5.43, "asymmetry": 0.32, "isotope": "91Zr", "quadrupole_coupling_size_MHz": 23.1, "highest_NQR_line_MHz": 6.8}, "Pd1": {"Vzz_1e21_V_per_m2": -4.87, "asymmetry": 0.87, "isotope": "105Pd", "quadrupole_coupling_size_MHz": 77.8, "highest_NQR_line_MHz": 21.0}, "Pd2": {"Vzz_1e21_V_per_m2": 9.0, "asymmetry": 0.51, "isotope": "105Pd", "quadrupole_coupling_size_MHz": 144, "highest_NQR_line_MHz": 41.2}, "Pd3": {"Vzz_1e21_V_per_m2": 4.21, "asymmetry": 0.57, "isotope": "105Pd", "quadrupole_coupling_size_MHz": 67.1, "highest_NQR_line_MHz": 19.1}, "Pd4": {"Vzz_1e21_V_per_m2": 3.51, "asymmetry": 0.03, "isotope": "105Pd", "quadrupole_coupling_size_MHz": 56.0, "highest_NQR_line_MHz": 16.8}, "Bi": {"Vzz_1e21_V_per_m2": -17.3, "asymmetry": 0.23, "Vzz_axis": "along its bonds to Pd and Zr", "isotope": "209Bi", "quadrupole_coupling_size_MHz": 177, "highest_NQR_line_MHz": 29.3}}}, "structure": {"cell": {"a": 4.974, "b": 5.012, "c": 7.703, "alpha": 96.05, "beta": 92.17, "gamma": 98.46}, "sites": [["Zr", "1a", 0, 0, 0], ["Pd", "2i", 0.0776, 0.5425, 0.1767], ["Pd", "2i", 0.1658, 0.0957, 0.3507], ["Pd", "2i", 0.2647, 0.637, 0.5445], ["Pd", "2i", 0.4614, 0.735, 0.9116], ["Bi", "2i", 0.3905, 0.2012, 0.717]], "relaxed_in": "r²SCAN", "starting_structure": "a calculated one from the Alexandria database"}, "ground_state": {"method": "r²SCAN", "program": "our DFT code", "energy_above_hull_meV_per_atom": 77, "magnetic_order": "none"}, "notes_on_the_results": {"notes": ["By Löwdin's projections, Bi's p orbital along the axis of Vzz holds 1.10 electrons, and the two across it 1.06 each on average. These counts move charge from anions to cations, so they compare only between sites with like neighbours, and to about 0.03 electron. In our tests an imbalance of under 0.2 electron followed the gradient poorly.", "The gradient at Pd1, Pd2, Pd3 and Pd4 is what is left of large parts that cancel. In our repeats of gradients over 0.3 × 10²¹ V/m² that passed our other checks, our DFT code's and VASP's sizes differed by over a quarter at 3 of 36 sites of Pd and 12 of 55 of Pt.", "At Zr, Pd1, Pd2, Pd3 and Pd4, a coarser mesh of k-points may change the gradient by up to a quarter, or by 0.04 × 10²¹ V/m² where it is small.", "Where the asymmetry is near 1, Vzz's sign and axis say little."]}, "run_times": {"this_property": ["Our DFT code, r²SCAN single point with electric field gradients, 2 runs (11 atoms, 800 eV cutoff): 70 s (480 k-points) and 1.7 min (1,040 k-points) on 16 vCPUs.", "Our DFT code, r²SCAN single point (11 atoms, 480 k-points): 86 s on 16 vCPUs (Intel Xeon).", "Together these used 69 vCPU-minutes."]}}